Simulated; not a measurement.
{"formula": "K5Mo4O14F", "space_group": "C2/c", "property": "relaxed structure and formation energy", "method": {"name": "r²SCAN", "program": "dft", "known_error": "On oxides and halides in our tests, it missed measured formation enthalpies by 0.07 eV per atom and volumes by 1% on average. Its competing phases and elements may have used any of our builds. Put on one zero, their energies agreed within 0.13 meV per atom in nine of ten, but about one magnetic run in fifty ended in another state."}, "notes": ["The hull is built from a list of measured and predicted phases of these elements, in the same method. Most of those were relaxed by a learned potential and then loosely by DFT, which in a few left the potential's cell as it was.", "In our tests the cohesive energies of 22 transition metals missed by 0.4 eV per atom on average, and a compound carries its elements' errors in proportion.", "A label such as K1 counts that element's sites, in the structure's order.", "The formation energy is relative to bcc K, bcc Mo, O₂ molecules and F₂ molecules.", "Our list of phases has no other structure of this formula, so none was compared.", "In a wide-gap oxide of Ti, V, Nb, Ta, Mo or W, the gap in r²SCAN is typically 0 to 15% below the measured edge of absorption, by our tests."], "caution": "Some of these results are doubtful; see the notes after them.", "values": {"formation_energy_eV_per_atom": -2.31, "energy_above_hull_meV_per_atom": 2, "cohesive_energy_eV_per_atom": 5.12, "band_gap_eV": 4.18, "gap_is_direct": false, "least_direct_gap_eV": 4.19, "density_g_per_cm3": 3.43, "volume_Å3_per_atom": 16.6, "magnetic_order": "none", "dimensions_of_bonding": 3, "is_polar": false, "nearest_neighbours_Å": {"Mo–O": 1.74, "Mo–F": 2.22, "K–O": 2.65, "K–F": 2.74}, "neighbours": {"K1": "10 O at 2.65 to 3.09 Å", "K2": "1 F at 2.74 Å and 8 O at 2.75 to 3.09 Å", "K3": "7 O at 2.69 to 3.01 Å", "Mo1": "5 O (3 at 1.74 to 1.75 and 2 at 2.18 to 2.20 Å) and 1 F at 2.22 Å [MoO₅F octahedron, uneven bonds, angles 70 to 105°]", "Mo2": "4 O (2 at 1.74, 1 at 1.75 and 1 at 1.89 Å) [MoO₄ tetrahedron]", "O1, O3, O5, O6 and O7": "1 Mo at 1.74 to 1.75 Å and 3 K at 2.65 to 3.09 Å", "O2": "3 Mo (1 at 1.89, 1 at 2.18 and 1 at 2.20 Å) and 1 K at 2.91 Å", "O4": "1 Mo at 1.75 Å and 4 K at 2.81 to 3.09 Å", "F": "2 Mo at 2.22 Å (96° apart) and 2 K at 2.74 Å"}, "shortest_distances_of_other_pairs_Å": {"Mo–Mo": 3.3, "K–Mo": 3.52, "K–K": 3.59}, "lowest_mixture_of_other_formulas": [{"formula": "K2Mo2O7", "space_group": "P-1", "share_of_atoms": 0.764, "formation_energy_eV_per_atom": -2.25, "structure_is_from": "the Materials Project"}, {"formula": "K3MoO3F3", "space_group": "R3", "share_of_atoms": 0.139, "formation_energy_eV_per_atom": -2.675, "structure_is_from": "Alexandria"}, {"formula": "K2MoO4", "space_group": "C2/m", "share_of_atoms": 0.097, "formation_energy_eV_per_atom": -2.282, "structure_is_from": "the Materials Project"}], "energy_above_that_mixture_meV_per_atom": 2}, "measured": ["Measured at an unlisted temperature: a = 17.863 Å, b = 10.673 Å, c = 8.457 Å and β = 98.13° (Gong et al., Inorganic Chemistry, 2015; COD 4343260). The relaxed volume is 0.2% smaller. In the measured cell, the relaxed fractional coordinates put the farthest atom 0.46 Å from its measured place.", "Measured: volume 16.63 Å³/atom (293 K, diffraction)."], "structure": {"cell": {"a": 17.863, "b": 10.612, "c": 8.487, "beta": 97.93}, "sites": [["K", "4e", 0, 0.0645, 0.25], ["K", "8f", 0.1128, 0.4343, 0.2739], ["K", "8f", 0.2193, 0.1213, 0.1398], ["Mo", "8f", 0.0505, 0.2483, 0.928], ["Mo", "8f", 0.1474, 0.2152, 0.591], ["O", "8f", -0.0015, 0.3176, 0.4308], ["O", "8f", 0.0605, 0.1823, 0.6883], ["O", "8f", 0.0746, 0.0996, 0.0043], ["O", "8f", 0.1373, 0.3278, 0.9456], ["O", "8f", 0.1387, 0.1659, 0.3936], ["O", "8f", 0.168, 0.3757, 0.5966], ["O", "8f", 0.2233, 0.1373, 0.7014], ["F", "4e", 0, 0.6115, 0.25]], "relaxed_in": "r²SCAN", "before_relaxation": {"source": "a measured one from the Crystallography Open Database", "space_group": "C2/c", "cell": {"a": 17.863, "b": 10.673, "c": 8.457, "beta": 98.13}, "sites": [["K", "4e", 0, 0.0589, 0.25], ["K", "8f", 0.114, 0.4321, 0.2721], ["K", "8f", 0.2202, 0.1028, 0.0907], ["Mo", "8f", 0.0475, 0.2549, 0.9288], ["Mo", "8f", 0.1512, 0.2178, 0.6037], ["O", "8f", 0.0013, 0.3218, 0.4288], ["O", "8f", 0.0615, 0.187, 0.6911], ["O", "8f", 0.0715, 0.1061, 0.0051], ["O", "8f", 0.1352, 0.332, 0.9502], ["O", "8f", 0.1437, 0.1596, 0.4109], ["O", "8f", 0.1728, 0.376, 0.5995], ["O", "8f", 0.2242, 0.1394, 0.7223], ["F", "4e", 0, 0.6075, 0.25]]}}, "notes_on_the_results": {"notes": ["DFT reaches this structure both by itself and after a learned potential has taken the relaxation's first steps. No distortion of lower symmetry was looked for, except any that an order of spins or orbitals brings, so the crystal may be unstable against one.", "The crystal's relaxation moved far from the starting structure.", "Through its 5 O and 1 F, Mo1 shares a face with 1 Mo, and corners with 2 Mo (Mo–O–Mo 119 to 122°). Through its 4 O, Mo2 shares corners with 2 Mo (Mo–O–Mo 119 to 122°). That count leaves out K.", "The relaxed crystal is itself among the listed phases, one from the Materials Project, and the Materials Project or the COD lists a sample in its space group.", "No moments survive from a start with parallel spins.", "The band gap is indirect, from Γ to the zone-boundary point k = (1, 0, 0). The least direct gap lies at the zone-boundary point k = (1, 0, 0). Here k is in the reciprocal axes of the conventional cell."]}, "run_times": {"relaxation_and_ground_state": ["The learned potential PET-MAD, first guess at the structure, which DFT may not use (48 atoms): 18 s on 4 vCPUs (Intel Xeon).", "r²SCAN single point, 3 runs (48 atoms): from 31 s (50 k-points) to 36 s (18 k-points, spin-polarised) on 16 vCPUs (Intel Xeon), summing to 1.7 min.", "r²SCAN relaxation, 2 runs (48 atoms): 29 s (9 k-points, 6 steps) and 43 s (18 k-points, 5 steps) on 16 vCPUs (Intel Xeon).", "r²SCAN single point with band energies, 2 runs (48 atoms, 18 k-points): 34 s (bands at 10 k-points) and 70 s (bands at 51 k-points) on 16 vCPUs (Intel Xeon).", "Together these used 75 vCPU-minutes."]}}